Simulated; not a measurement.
{"formula": "K4NaCuAs2", "space_group": "P6_3/mmc", "property": "band gap", "method": {"name": "HSE06, without phonons or spin–orbit coupling, but for the values that name the coupling", "program": "dft", "known_error": "In our tests on 80 compounds of Cu or Ag, HSE06 missed the measured gap by 0.35 eV on average, and was usually too narrow."}, "structure": {"cell": {"a": 5.584, "c": 18.581}, "sites": [["K", "4e", 0, 0, 0.1528], ["K", "4f", "1/3", "2/3", 0.0518], ["Na", "2c", "1/3", "2/3", 0.25], ["Cu", "2d", "1/3", "2/3", 0.75], ["As", "4f", "1/3", "2/3", 0.627]], "relaxed_in": "r²SCAN+rVV10", "starting_structure": "a calculated one, made by putting other elements into a structure from the Materials Project or the Crystallography Open Database and relaxing it with the learned potential PET-OMat"}, "values": {"band_gap_eV": 0.89, "gap_type": "indirect", "valence_top_at": "M", "conduction_bottom_at": "Γ", "least_direct_gap_eV": 0.96, "least_direct_gap_at": "Γ", "band_gap_with_spin_orbit_eV": 0.89}, "ground_state": {"method": "r²SCAN+rVV10", "program": "dft", "energy_above_hull_meV_per_atom": 63, "band_gap_eV": 0.56, "magnetic_order": "none"}, "notes_on_the_results": {"notes": ["Spin–orbit coupling doesn't change the gap in r²SCAN on this structure, and so is taken not to change HSE06's."]}, "run_times": {"this_property": ["HSE06 single point with band energies (16 atoms, 50 k-points, bands at 4 k-points): 31 s on 32 vCPUs (Intel Xeon).", "r²SCAN single point, 2 runs (16 atoms): 10 s (32 k-points) and 21 s (98 k-points) on 4 vCPUs.", "r²SCAN single point with band energies (16 atoms, 72 k-points, bands at 47 k-points): 22 s on 16 vCPUs (Intel Xeon).", "r²SCAN single point with band energies (16 atoms, 72 k-points, bands at 8 k-points): 19 s on 4 vCPUs (Intel Xeon).", "r²SCAN+SOC single point with band energies (16 atoms, 50 k-points, with a search for the band edges over many further k-points): 20 s on 16 vCPUs (Intel Xeon).", "Together these used 31 vCPU-minutes.", "Of these, the runs added for a study of the band edges with spin–orbit coupling (methods run: r²SCAN, r²SCAN+SOC) used 15 vCPU-minutes.", "A calculation may also rest on runs that weren't added for it."]}}